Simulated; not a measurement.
{"material": "amorphous Ta₈₉Al₆Zr₅ oxide", "nominal_atomic_percent": {"Al": 1.76, "O": 70.72, "Ta": 26.06, "Zr": 1.46}, "how_its_cells_were_made": "The learned potential PET-MAD-S 1.6 cooled 6 melts of about 101 atoms (starting temperature 3900 to 4500 K) at 87 to 98 K/ps, with its pressure corrected to DFT's, to 45% of their starting temperature, and then to 300 K in a few ps. VASP, in r²SCAN+rVV10 without spin, then relaxed each glass's atoms and volume at 0 K. Springs kept the hot anions from pairing. So fast a quench leaves more disorder than a real glass has, and the composition may really crystallise or unmix.", "cell": "Number 3 of 6. One cell's values scatter about the glass's.", "atoms_in_the_cell": {"Al": 2, "O": 70, "Ta": 26, "Zr": 1}, "structure": {"method": "A learned potential's quench, last relaxed in r²SCAN+rVV10 by our DFT code.", "cubic_cell_side_angstrom": 11.266, "positions_angstrom": {"Al": [[10.96, 7.16, 11.12], [9.61, 1.28, 9.49]], "O": [[9.26, 7.31, 10.62], [8.72, 2.31, 5.85], [1.67, 2.48, 8.14], [7.76, 7.37, 4.71], [5.85, 1.74, 1.44], [5.12, 0.51, 8.72], [7.83, 10.1, 4.93], [2.57, 10.87, 5.65], [5.0, 10.1, 6.81], [7.69, 9.43, 7.5], [7.1, 6.42, 9.24], [1.67, 9.5, 9.84], [3.43, 8.44, 0.54], [8.48, 5.03, 5.93], [2.66, 0.01, 8.44], [6.9, 0.71, 6.46], [4.48, 10.01, 3.61], [10.24, 9.09, 5.64], [4.61, 11.06, 11.14], [1.13, 0.82, 3.98], [0.85, 8.44, 7.54], [4.76, 4.67, 1.34], [5.65, 6.58, 2.93], [9.43, 4.46, 10.62], [10.15, 2.66, 8.46], [10.98, 5.85, 1.08], [4.12, 2.08, 6.79], [3.7, 0.98, 2.57], [0.41, 8.49, 0.72], [1.11, 9.17, 4.31], [3.81, 2.63, 9.63], [6.21, 9.99, 1.53], [9.96, 9.15, 8.88], [2.53, 5.72, 0.89], [2.16, 0.37, 0.09], [0.57, 6.72, 9.69], [3.54, 8.25, 5.67], [8.15, 0.63, 8.84], [0.88, 3.72, 10.83], [11.25, 0.75, 1.57], [1.4, 4.89, 3.31], [2.13, 10.19, 2.25], [8.53, 7.13, 7.38], [6.05, 5.3, 5.55], [2.01, 2.8, 1.79], [2.21, 4.84, 8.59], [6.53, 4.02, 3.21], [10.98, 4.98, 7.83], [3.21, 7.45, 2.96], [4.66, 8.97, 9.16], [2.81, 4.13, 6.07], [8.75, 5.6, 3.06], [9.15, 1.5, 11.14], [3.07, 7.06, 8.01], [0.35, 11.08, 7.0], [10.63, 3.49, 1.89], [9.99, 0.25, 4.86], [5.22, 4.61, 7.89], [7.48, 5.42, 0.71], [1.02, 6.29, 5.95], [11.05, 3.64, 5.56], [6.34, 0.82, 3.94], [7.2, 9.31, 9.99], [8.62, 0.97, 2.9], [5.93, 7.31, 7.13], [11.01, 0.28, 9.58], [7.97, 4.21, 8.18], [5.48, 7.18, 0.3], [6.53, 3.44, 10.63], [8.27, 3.24, 1.6]], "Ta": [[3.0, 8.95, 4.03], [3.74, 0.25, 6.9], [6.95, 5.74, 3.93], [1.92, 9.5, 0.46], [0.61, 3.67, 8.98], [1.21, 6.67, 7.93], [1.25, 4.46, 1.37], [6.27, 3.51, 1.36], [7.68, 4.79, 10.11], [8.11, 0.71, 4.78], [5.4, 0.11, 2.52], [0.34, 10.07, 8.62], [8.51, 8.61, 5.87], [9.69, 1.75, 1.59], [3.63, 3.64, 7.87], [6.98, 5.64, 7.16], [9.26, 4.92, 1.42], [6.76, 11.07, 8.01], [1.3, 4.67, 5.15], [4.25, 6.53, 1.52], [3.54, 0.8, 10.01], [1.84, 0.93, 2.25], [9.52, 3.7, 6.77], [8.38, 8.11, 9.16], [0.37, 10.68, 5.17], [4.41, 8.25, 7.45]], "Zr": [[5.47, 9.15, 11.08]]}}, "density": {"method": "The volume that VASP's r²SCAN+rVV10 gave after the learned potential's quench.", "known_error": "It was 4% from the measured density (root mean square) in 45 oxide glasses and dense films.", "g_per_cm3": 6.93}, "thermal_conductivity": {"method": "Calculated by the harmonic theory of Allen and Feldman, in r²SCAN+rVV10 without spin, by our plane-wave PAW DFT code. That relaxed the cell's atoms again at its volume, to 0.003 eV/Å, and found its force constants by perturbation theory, at 500 eV and Γ. They were interpolated to 4×4×4 wavevectors, with the long-ranged forces of the Born charges. A mode's diffusivity sums its couplings to the others by the heat flux, and we gave that sum's delta function a Gaussian's standard deviation of 1.1 meV, which is four spacings of the lower half of the modes. The modes have Bose–Einstein statistics, and the structure is frozen at every temperature. Anharmonicity, the long free paths of sound waves, any electrons' heat and a film's interfaces are left out.", "known_error": "It usually reads low, and it failed its check on films. For about 55 bulk oxide glasses at room temperature, it gave a median 0.8 of the measured value, and 0.65 to 1.1 for eight in ten. About a quarter of those were measured as diffusivities, which we multiplied by our own heat capacities. For 19 oxide and nitride films the median was 0.8 too, but that range was 0.5 to 1.6, and it predicted the changes between one laboratory's films no better than assuming none. In–Zn and In–Ga–Zn oxides read 0.45 to 0.75, and no oxide of Hf or Zr could be checked. Other temperatures are nearly unchecked, and the cold values can be much lower still, as Si₃N₄'s was at 100 K.", "cautions": ["Some of these results are doubtful; see the notes after them."], "at_300_k_w_per_m_k": 0.643, "along_x_y_and_z_at_300_k_w_per_m_k": [0.677, 0.596, 0.656], "by_temperature_w_per_m_k": {"100 K": 0.354, "150 K": 0.466, "200 K": 0.544, "250 K": 0.601, "300 K": 0.643, "400 K": 0.699, "500 K": 0.733, "600 K": 0.754}, "notes_on_the_results": {"cautions": ["In this cell, some interpolated modes away from Γ are imaginary, and are left out."]}}, "dielectric_response": {"method": "Perturbation theory in r²SCAN+rVV10 by our DFT code, on a shifted 2×2×2 mesh, with the ions' part from the harmonic modes at Γ. One soft mode can dominate that part in a cell.", "known_error": "These weren't themselves checked against measurements. In 356 oxide cells both constants were a median 2% above those of a method in VASP, whose static constant erred by about 25% against measured oxides. That one was 1.6 to 1.8 times too high for five of nine films with much La or Zr, and only 0.4 to 0.6 of the four highest measured constants, those of Nb₂O₅, SrTa₂O₆, LaLuO₃ and a bismuth borate.", "electronic_dielectric_constant": 4.02, "static_dielectric_constant": 18.4, "mean_born_charges_e": {"Al": 3.42, "O": -2.4, "Ta": 5.98, "Zr": 5.73}}, "run_times": ["r²SCAN+rVV10 relaxation, perturbation theory with a field and Allen–Feldman sums in our DFT code (99 atoms): 725 s on 16 vCPUs (AMD EPYC)."]}